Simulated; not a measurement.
{"molecule": "InMe2(OSiMe3)", "what": "The cross section and rate for the ionisation of dimethyl(trimethylsiloxo)indium by electrons, with its polarisability, in the gas", "formula": "C5H15InOSi", "ligands": {"Me": "methyl", "OSiMe3": "trimethylsiloxo"}, "about": "Each species is calculated as one molecule in vacuum, in its lowest form found. Molecules are chosen to fill series, and some have never been made.", "series": ["The ions of MMe2(OSiMe3), in the gas", "The ions of In(OSiMe3)X2, in the gas", "The ions of InMe2X, in the gas"], "method": {"structure": "The lowest form found of the neutral, a singlet, from starts that the learned potential OrbMol-v2 proposed. It was relaxed in ωB97X-D3(BJ), in PySCF.", "cross_section": "The binary-encounter-Bethe (BEB) model of Kim and Rudd (Phys. Rev. A 50, 3954), a formula with no fitted constant, on the binding and kinetic energies of Hartree–Fock orbitals from PySCF 2.15.1. Those are in def2-TZVP. The level with the largest share (47%) of the orbital that ωB97X-D3(BJ)'s ion lacks is moved to ωB97M-V's vertical ionisation energy, as is any that lies above that, and the others keep Hartree–Fock's energies, which are often too deep. The rates depend strongly on those levels, so they're rougher than the peak. It's the total over all the ions that a collision gives, but leaves out excitation followed by autoionisation. Orbitals of like energies are listed together. Atoms beyond Ne have that basis uncontracted, and SBKJC core potentials, after Huo and Kim (Chem. Phys. Lett. 319, 576). Ionisation from those cores is left out.", "on_G₀W₀'s_levels": "The same sum, on ωB97X-D3(BJ)'s orbitals in that basis, with their binding energies from PySCF's G₀W₀ (density-fitted, by analytic continuation), and with no level moved. Each estimates a band of the photoelectron spectrum, without spin–orbit coupling, though beyond about 20 eV a real band often breaks up into satellites. Levels that DFT puts deeper than 40 eV only keep DFT's energies, and are marked so. A level's make-up is Löwdin's, in the free atoms' orbitals.", "dipole_and_polarisability": "ωB97M-V without its VV10 term, in PySCF, with all electrons in x2c-TZVPPall and diffuse functions. The polarisability is the electronic part alone, from the dipole in small static fields."}, "checks_against_measurements": ["On 13 measured peak cross sections of main-group molecules (etchants, CO2 and halides of Si, Ga, Ge and Sn), BEB on Hartree–Fock's levels is off by a mean of 1.54 Å² (20.6%), and it misses the limits that were set beforehand (20% in values, 50% in their differences, and 85% of those with the right sign). Its mean signed error is -9.8%, and its largest is 3.71 Å². Its differences between related molecules are 38% off, and 10 of the 11 that are clearly not zero have the right sign. On those 13, BEB on G₀W₀'s levels is off by 22.7%, and misses the limits too. On 7 more (alcohols, oxides of nitrogen and C2H2), which are too few to judge, the two are off by 12.5% and 20.6%, or 16.1% and 19.5% with a rough value for SiMe4.", "The rates, and the cross sections away from the peak, aren't checked.", "On 240 measured photoelectron bands up to 20 eV, of 50 small closed-shell molecules with no metal (matched in order), G₀W₀ is off by a mean of 0.24 eV (1.6%) and at most 1.0 eV, which passes the limit of 3% that was set beforehand. On 58 measured first bands of closed shells, many with heavy atoms, G₀W₀ is off by a mean of 0.15 eV (1.3%) and at most 0.5 eV, which passes the limit of 3% that was set beforehand. Radicals' aren't checked.", "On 16 measured polarisabilities (of hydrides, halides, three metallocenes and OsO4), ωB97M-V is off by a mean of 0.31 Å³ (3.6%), which passes the limit of 6% that was set beforehand, as do its trends. It had no case like this one, so this counts as unchecked."], "vertical_ionisation_energy_eV": {"ωB97M-V": 9.27, "PBE0-D3(BJ)": 8.81, "r²SCAN-D4": 8.52, "B2GP-PLYP-D3(BJ)": 9.36}, "Hartree–Fock_orbitals_[binding_eV,kinetic_eV,electrons]": [[10.2, 35.2, 2], [10.8, 37.0, 4, "moved to the ionisation energy"], [12.0, 35.4, 2], [13.0, 44.2, 4], [14.0, 27.5, 4], [14.5, 27.8, 4], [14.8, 26.0, 8], [15.2, 25.3, 4], [15.4, 25.4, 2], [17.2, 36.1, 2], [24.6, 33.4, 4], [24.8, 41.6, 4], [25.7, 31.4, 2], [27.8, 117.0, 10], [34.0, 72.0, 2], [97.1, 89.6, 6], [144.4, 59.7, 2], [304.7, 435.9, 10], [557.6, 794.5, 2]], "BEB_cross_section_Å²": {"10 eV": 0.208, "12 eV": 1.02, "15 eV": 2.86, "20 eV": 8.29, "30 eV": 15.7, "50 eV": 22.1, "70 eV": 23.5, "100 eV": 22.9, "200 eV": 18.3, "500 eV": 10.9, "1000 eV": 6.64}, "its_peak": {"eV": 75, "Å²": 23.5}, "BEB_rate_coefficient_for_Maxwellian_electrons_m³_per_s": {"kT = 2 eV": {"value": 5.6e-16, "with_the_methods'_highest_and_lowest_ionisation_energies": [5.4e-16, 7.9e-16]}, "kT = 3 eV": {"value": 4.5e-15, "with_the_methods'_highest_and_lowest_ionisation_energies": [4.4e-15, 5.5e-15]}, "kT = 5 eV": {"value": 3e-14, "with_the_methods'_highest_and_lowest_ionisation_energies": [2.9e-14, 3.3e-14]}, "kT = 10 eV": {"value": 1.6e-13, "with_the_methods'_highest_and_lowest_ionisation_energies": [1.6e-13, 1.7e-13]}}, "on_G₀W₀'s_levels": {"G₀W₀_levels_[binding_eV,kinetic_eV,electrons,make-up]": [[9.5, 44.0, 2, "55% C 2p, 30% O 2p"], [9.8, 43.0, 2, "47% C 2p, 37% O 2p"], [10.0, 34.1, 2, "69% C 2p"], [11.2, 39.5, 2, "45% C 2p, 26% O 2p"], [11.6, 43.1, 4, "48% O 2p, 29% C 2p"], [13.2, 27.2, 4, "57% C 2p, 36% H 1s"], [13.7, 27.2, 6, "56% C 2p, 32% H 1s"], [14.1, 25.9, 8, "58% C 2p, 36% H 1s"], [14.3, 25.7, 4, "54% C 2p, 28% H 1s"], [15.5, 34.2, 2, "33% O 2p, 31% C 2p"], [21.7, 34.3, 4, "51% C 2s, 38% H 1s"], [21.8, 46.8, 4, "43% C 2s, 35% H 1s"], [22.5, 34.3, 2, "47% C 2s, 32% H 1s"], [24.2, 115.4, 8, "93% In 4d"], [24.6, 103.9, 2, "83% In 4d"], [28.4, 72.4, 2, "73% O 2s"], [84.9, 89.8, 6, "100% In 4p", "DFT's"], [128.0, 60.5, 2, "99% In 4s", "DFT's"], [278.8, 435.5, 10, "99% C 1s", "DFT's"], [521.3, 793.9, 2, "100% O 1s", "DFT's"]], "BEB_cross_section_Å²": {"10 eV": 0.0827, "12 eV": 0.967, "15 eV": 3.61, "20 eV": 9.62, "30 eV": 17.9, "50 eV": 24.6, "70 eV": 25.9, "100 eV": 25.2, "200 eV": 20.0, "500 eV": 11.9, "1000 eV": 7.22}, "its_peak": {"eV": 73, "Å²": 26.0}, "BEB_rate_coefficient_for_Maxwellian_electrons_m³_per_s": {"kT = 2 eV": 5.9e-16, "kT = 3 eV": 5e-15, "kT = 5 eV": 3.4e-14, "kT = 10 eV": 1.8e-13}, "agreement": "Its first level, at 9.53 eV, is 3% above ωB97M-V's vertical ionisation energy. Its peak is 10% above that on Hartree–Fock's levels, and its rate at kT = 3 eV is 12% above theirs."}, "in_ωB97M-V": {"dipole_moment_D": 2.53, "mean_polarisability_Å³": 18.9}, "atoms_in_ωB97X-D3(BJ)_Å": "In 0.000 0.000 0.000; C 0.310 -2.075 -0.376; H -0.452 -2.434 -1.086; H 1.303 -2.273 -0.805; H 0.198 -2.647 0.556; C 0.796 1.853 -0.670; H 1.310 2.348 0.169; H 1.505 1.739 -1.502; H -0.032 2.506 -0.986; C -3.640 0.312 3.163; Si -2.354 -0.665 2.220; C -1.290 -1.617 3.441; C -3.222 -1.904 1.106; O -1.438 0.360 1.343; H -3.162 1.043 3.833; H -4.275 -0.349 3.776; H -4.294 0.867 2.472; H -0.772 -0.930 4.129; H -0.524 -2.219 2.924; H -1.898 -2.307 4.049; H -3.849 -1.391 0.359; H -2.499 -2.538 0.566; H -3.876 -2.572 1.691", "run_times": ["ωB97X-D3(BJ) relaxations of a neutral species, with its vibrations, and its single points in four functionals and with spin–orbit coupling, and its ions at that structure, its Hartree–Fock orbitals and its dipole in small fields, in PySCF (23 atoms): 1,536 s on 8 vCPUs (AMD EPYC).", "ωB97X-D3(BJ) single points of a neutral and its cation, with the neutral's Hartree–Fock orbitals and G0W0 levels, in PySCF (23 atoms): 261 s on 8 vCPUs (AMD EPYC)."]}